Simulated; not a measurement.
{"formula": "UB4O8", "space_group": "C2/c", "property": "Bader charges", "method": {"name": "r²SCAN+U (U = 1 eV on uranium), with Bader's analysis of the density", "program": "our DFT code", "known_error": "In our tests on over 100 crystals, our DFT code's and VASP's mean charges of an element differed by 0.01 e in the median, and by about 0.3 e at most, in perchlorates, where our DFT code's match a calculation with all the electrons."}, "notes": ["Sites are numbered by element in the order of the structure's list, and are given only where an element's atoms differ by 0.05 e or more.", "A Bader charge is not an oxidation state: in a salt it's usually smaller, and in an alloy it also counts how the atoms share the space.", "Our own script averages the atoms' charges, and gives any maximum of the density on a bond between two like atoms of a non-metal or metalloid to those atoms.", "The values leave out spin–orbit coupling.", "The remaining notes are on the crystal's structure and ground state.", "The ground state's moments on uranium are the spins alone, without the orbital moments that spin–orbit coupling brings. The real moments on uranium, and their order, may be quite different, or they may vanish.", "In our tests on UO₂, CeO₂ and CeF₃, the gap in r²SCAN+U was about 1 to 3 eV too narrow (against the measured gaps in Chen and Kaltsoyannis, J. Phys. Chem. C 126, 11426, 2022; Lukens et al., Chemical Science, 2023; and Itoh et al., Journal of Luminescence, 2009).", "r²SCAN+U can choose the wrong magnetic order, or give one to a crystal that really has none."], "caution": "The crystal's structure or ground state is in some doubt; see the notes after the results.", "values": {"mean_charges_e": {"U": 2.74, "B": 2.44, "O": -1.56}, "charges_of_unlike_sites_e": {"O1": -1.44, "O2": -1.59, "O3": -1.6, "O4": -1.63}, "mean_basin_volumes_Å3": {"U": 16.3, "B": 1.1, "O": 11.3}}, "structure": {"cell": {"a": 15.898, "b": 4.222, "c": 7.264, "beta": 114.11}, "sites": [["U", "4e", 0, 0.1632, 0.25], ["B", "8f", 0.1402, 0.3129, 0.9959], ["B", "8f", 0.1951, 0.1963, 0.7047], ["O", "8f", 0.0519, 0.231, 0.9967], ["O", "8f", 0.132, 0.1953, 0.8015], ["O", "8f", 0.1547, 0.3493, 0.5109], ["O", "8f", 0.2164, 0.1455, 0.1691]], "relaxed_in": "r²SCAN+U (U = 1 eV on uranium)", "starting_structure": "a calculated one from the Materials Project"}, "ground_state": {"method": "r²SCAN+U", "program": "our DFT code", "energy_above_hull_meV_per_atom": 0, "magnetic_order": "ferromagnetic", "kind_of_order_is_decided_in_this_method": false}, "notes_on_the_results": {"notes": ["The remaining notes are on the crystal's structure and ground state.", "The magnetic order is undecided, since the lowest states are too close to rank with confidence.", "The gap depends on the order: in r²SCAN+U and on the same k-points, another state, with opposed spins and no net moment, has a gap that is 0.46 eV wider."]}, "run_times": {"this_property": ["Our DFT code, r²SCAN+U single point with Bader charges (26 atoms, 240 k-points, spin-polarised): 71 s on 16 vCPUs (AMD EPYC)."]}}